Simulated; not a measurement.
{"formula": "NaAmO2(CO3)", "space_group": "P6_3/mmc", "property": "magnetic ground state among collinear orders", "method": {"name": "r²SCAN", "program": "dft", "known_error": "On compounds of Ce, Yb and the actinides in our tests, it told rightly whether a magnet has a net moment or is an antiferromagnet in 29 of 41, and gave moments to 30 of 43 that have no magnetic order."}, "notes": ["The moments are spins alone, and a site's is that within a sphere whose radius is about 0.4 of its atom's shortest bond.", "A label such as O1 counts that element's sites, in the structure's order.", "The values with spin–orbit coupling rest on a further run, with no atom moved and the spins started along c. All the others leave it out.", "Nearly all the compounds of Am from which the hull is built are copies of like elements' compounds, so a missing competing phase is likelier than usual.", "A partly filled 5f shell has several states in r²SCAN, and a calculation can end in one that is up to 0.1 eV per atom above the lowest, with another gap and another ranking of the magnetic orders. In our tests against measurement, r²SCAN bound trivalent americium too weakly, by about 0.8 eV for each Am atom, and tetravalent by 0.4. So it can make americium divalent where it really isn't.", "The moments on americium are the spins alone, without the orbital moment, which opposes the spin and is usually as large or larger. The real moments on americium, and their order, may be quite different, or they may vanish.", "r²SCAN puts the filled 5f levels of americium too high and the empty ones too low, so the real gap may be much wider than r²SCAN's, as it was by 1.5 to 2 eV in our tests of three dioxides.", "The ground state's two gaps alone don't show whether spin–orbit coupling has inverted the bands."], "caution": "Some of these results are doubtful; see the notes after them.", "values": {"magnetic_order": "ferromagnetic", "kind_of_order_is_decided_in_this_method": false, "net_moment_μB_per_formula_unit": 4.0, "magnetisation_T": 0.45, "site_moments_μB": {"Am": 3.41, "O1": -0.2}, "with_spin_orbit": {"sizes_of_spin_moments_μB": {"Am": 3.27, "O": {"from": 0.0, "to": 0.16}}, "net_spin_moment_μB_per_formula_unit": 3.9}, "without_it_on_the_same_k_points": {"sizes_of_spin_moments_μB": {"Am": 3.41, "O": {"from": 0.0, "to": 0.2}}, "net_spin_moment_μB_per_formula_unit": 4.0}, "list_of_orders": [{"order": "parallel spins", "energy_meV_per_magnetic_atom": 0}, {"order": "spins opposed in none of the Am–Am pairs at 5.03 Å, none at 5.10 Å and all at 5.45 Å", "energy_meV_per_magnetic_atom": 0.0}, {"order": "spins opposed in none of the Am–Am pairs at 5.03 Å, all at 5.10 Å and 1/3 at 5.45 Å", "energy_meV_per_magnetic_atom": 3.3}, {"order": "spins opposed in none of the Am–Am pairs at 5.03 Å, all at 5.10 Å and 2/3 at 5.45 Å", "energy_meV_per_magnetic_atom": 3.8}, {"order": "spins opposed in all of the Am–Am pairs at 5.03 Å, half at 5.10 Å and 2/3 at 5.45 Å", "energy_meV_per_magnetic_atom": 4.6}]}, "structure": {"cell": {"a": 5.078, "c": 9.183}, "sites": [["Na", "2a", 0, 0, 0], ["Am", "2c", "1/3", "2/3", 0.25], ["C", "2d", "1/3", "2/3", 0.75], ["O", "4f", "1/3", "2/3", 0.0545], ["O", "6h", 0.8128, 0.6256, 0.25]], "relaxed_in": "r²SCAN", "starting_structure": "a guess, made by putting other elements into a known structure and scaling its cell"}, "ground_state": {"method": "r²SCAN", "program": "dft", "energy_above_hull_meV_per_atom": 79}, "notes_on_the_results": {"notes": ["By their coarse meshes of k-points, the list's energies can be several meV off.", "Another structure of this formula, one built by analogy with a form of NaNpCO₅, in space group Pmn2_1, lies 11 meV per atom below the crystal.", "The magnetic order is undecided, since the lowest states are too close to rank with confidence. One of them has opposed spins and no net moment, and the values are for another.", "This is the lowest state found from 19 collinear starts. The list's distances and energies, per Am, are from rougher runs with fewer k-points, on one structure close to the final one. With the two compared states relaxed and with the full k-points, the best other state lies within 0.1 meV per Am of it. The list leaves out further states, from +5.1 up.", "Parallel spins gain 14.2 meV per Am on leaving the crystal's symmetry, under which the electrons share a degenerate level's orbitals equally. That comes from filling some of those orbitals rather than others, together with the distortion, and mostly from the filling if the atoms hardly move.", "Spin–orbit coupling, which the search of orders leaves out, splits an f shell's levels by itself, so the real crystal may gain nothing by distorting.", "A distortion to a lower symmetry strains the crystal by up to 1.0% and shifts atoms by up to 0.02 Å, which is averaged out in the structure that is given. Before that averaging, Am has 8 O (2 at 1.80 and 6 at 2.52 to 2.56 Å)."]}}